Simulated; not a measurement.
{"formula": "BaCa(CO3)2", "space_group": "P321", "property": "point defect", "of": {"defect": "Ba on Ca's site"}, "method": {"name": "DD-RSH-CAM supercell at one k-point, with the atoms held where r²SCAN left them after a search in PBEsol, and corrected for its size", "program": "VASP 6.6.1, with our DFT code for the band gap and the permittivities, and pydefect 0.10.1 for the correction"}, "notes": ["Charges from +2 to −2 were calculated, in a supercell of 90 atoms whose images lie 10.6 Å apart. There, at one mean-value k-point, away from Γ, VASP relaxed 16 defect structures with PBEsol, and then, with r²SCAN, the best at each charge that the defect held. A relaxation stops, often at its first step in the second functional, once it is predicted to gain under 4 meV more in the first or 8 meV in the second, and that gain is counted. One that runs out of steps may have up to 50 meV left. The size correction (after Kumagai and Oba) uses a static permittivity of 7.0 to 7.9 by axis.", "VASP then ran DD-RSH-CAM on four of the defect's structures and on the perfect cell, with the atoms held. Those are the states that were stable in r²SCAN or might become so, and the hybrid hasn't tested any other charge. The valence-band top is the perfect cell's highest level, moved by r²SCAN's step from its k-point to the true top, and the gap of 9.0 eV is DD-RSH-CAM's by our DFT code. DD-RSH-CAM's share of exact exchange falls from 100% at short range to 37% at long range, which is the inverse of the crystal's electronic permittivity, and is half way between at 0.3 Å.", "An electron that might trap itself beside it wasn't sought. This Ba has its usual valence at a charge of 0, so at −2 the last electrons may be trapped on the host's atoms beside it. Only the nearest neighbours are listed, so longer bonds may be left out.", "In our tests on nine oxides of Zn, Cd or main-group metals, DD-RSH-CAM's gap was always wider than the measured one, by 0.7 eV on average. So this gap may be too wide, and levels may lie nearer one edge or both than is given.", "The remaining notes are on the crystal's structure and ground state.", "The gap in r²SCAN is typically 20 to 30% too narrow, by our tests."], "caution": "Some of these results are doubtful; see the notes after them.", "values": {"host_band_gap_eV": 8.99, "stable_charges": null, "transition_levels": [{"charges": "+1/0", "above_valence_band_eV": null, "below_conduction_band_eV": null}, {"charges": "0/-2", "above_valence_band_eV": null, "below_conduction_band_eV": null}]}, "structure": {"cell": {"a": 8.69, "c": 6.125}, "sites": [["Ba", "3e", 0.3122, 0, 0], ["Ca", "3f", 0.6387, 0, 0.5], ["C", "2c", 0, 0, 0.2656], ["C", "2d", "1/3", "2/3", 0.1833], ["C", "2d", "1/3", "2/3", 0.6439], ["O", "6g", 0.0051, 0.8547, 0.2593], ["O", "6g", 0.1791, 0.6539, 0.1807], ["O", "6g", 0.1902, 0.5139, 0.6401]], "relaxed_in": "r²SCAN", "starting_structure": "a measured one from the Crystallography Open Database"}, "ground_state": {"method": "r²SCAN", "program": "our DFT code", "energy_above_hull_meV_per_atom": 0, "magnetic_order": "none"}, "notes_on_the_results": {"notes": ["The study in r²SCAN has these doubts. At a charge of −2, but for the move of the conduction-band bottom to HSE06's, electrons are bound hardly more deeply than in the perfect crystal, if at all, and may lie on the host. So that charge isn't counted. A hole traps itself beside it by 0.89 eV, and in the perfect crystal by 0.83 eV, so the defect hardly binds it, and the energy and levels at a charge of +1 aren't counted. Whether a charge more negative than 0 is stable isn't known, since that turns on an energy that this method can't give. The hybrid ran only on its structures, so a level beside a charge of +1 and −2 isn't settled here either.", "As the Fermi level rises through the gap, the defect's charge seems to go from +1 to 0, then −2. (+1/0) isn't settled, and came out 1.42 eV above the valence-band top and 7.58 eV below the conduction-band bottom. (0/−2) isn't settled, and came out 6.61 eV above the valence-band top and 2.38 eV below the conduction-band bottom. It takes more than one electron at once (negative U), and there the charge −1 lies 1.15 eV higher.", "Counting from the valence-band top, the study from r²SCAN's energies, in HSE06's gap of 6.1 eV, has (+1/0) at 0.89 eV; (0/−2) at 4.49 eV. That puts (+1/0) 5.21 eV and (0/−2) 1.60 eV below HSE06's conduction-band bottom. That study's energy at a charge of +1 isn't plain r²SCAN's, whose self-interaction tends to spread a carrier. The trapped hole's energy is taken from its orbital, as calculated in the same structure without that carrier. Not all of that study's levels are settled.", "At a charge of 0, it has 8 O at 2.58 to 2.80 Å and 2 C at 3.12 Å, where Ca had 8 O at 2.37 to 2.58 Å and 2 C at 2.92 Å. At a charge of +1, with one unpaired electron and 82% of the atoms' spin on two O, it has 8 O at 2.57 to 2.80 Å and 2 C at 3.12 Å, where Ca had 8 O at 2.37 to 2.58 Å and 2 C at 2.92 Å. At a charge of −2, it has 8 O at 2.57 to 2.77 Å and 2 C at 3.07 Å, where Ca had 8 O at 2.37 to 2.58 Å and 2 C at 2.92 Å.", "At a charge of +1, DD-RSH-CAM leaves a force of 3.3 eV/Å, net of any in the perfect cell, on an atom, so that state might gain up to some tenths of an eV by relaxing. With self-interaction taken out, the study in r²SCAN traps a hole 0.89 eV from the valence-band top, at a charge of +1. Methods can differ by half an eV or more on such a carrier, even on one structure.", "Another form of this crystal is 3 meV per atom lower, so this one may be unstable to a distortion that this supercell can't hold."], "on_the_method": {"known_error": "This sort of defect wasn't checked systematically, but donors' levels deeper than 0.1 eV were 0.4 eV from measured ones on average, and anion vacancies' 0.2 eV."}}, "run_times": {"this_property": ["Our DFT code, r²SCAN DFPT permittivity and Born charges with their ground state (30 atoms, 36 k-points, further k-points of its own for the field's response): 24 s on 16 vCPUs (AMD EPYC).", "Our DFT code, RPA@r²SCAN dielectric matrix at one q-point with its ground state (30 atoms, 2 k-points, 1,671 empty bands, 150 eV screening cutoff): 65 s on 16 vCPUs (AMD EPYC).", "Our DFT code, DD-RSH-CAM single point (30 atoms, 18 k-points): 83 s on 16 vCPUs (AMD EPYC).", "Our DFT code, r²SCAN single point (30 atoms, 36 k-points): 22 s on 4 vCPUs (AMD EPYC).", "Our DFT code, HSE06 single point (30 atoms, 18 k-points): 71 s on 16 vCPUs (AMD EPYC).", "Our DFT code, r²SCAN single point with band energies (30 atoms, 60 k-points, bands at 4 k-points): 23 s on 4 vCPUs (AMD EPYC).", "Our DFT code, r²SCAN DFPT Γ-point phonons, permittivity and Born charges with their ground state (30 atoms, 36 k-points, further k-points of its own for the field's response): 93 s on 16 vCPUs (AMD EPYC).", "pydefect, finite-size charge corrections, 24 runs: 2 to 5 s each on 4 vCPUs, summing to 56 s.", "Its runs, timed or not, include those on the perfect crystal, and the semilocal search for the defect's structures."]}}